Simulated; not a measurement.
{"formula": "Ba2CePaP4", "space_group": "P2/m", "property": "relaxed structure and formation energy", "method": {"name": "r²SCAN+rVV10", "program": "dft", "known_error": "On compounds of Pa to Cm in our tests, with or without rVV10, it missed over 50 measured formation enthalpies by 0.07 to 0.08 eV per atom and 147 volumes by 2.2% on average. Its competing phases and elements may have used any of our builds. Put on one zero, their energies agreed within 0.13 meV per atom in nine of ten, but about one magnetic run in fifty ended in another state."}, "notes": ["A learned potential took the relaxation's first steps, and DFT finished it. No distortion of lower symmetry was looked for, except any that an order of spins or orbitals brings, so the crystal may be unstable against one.", "The values with spin–orbit coupling rest on a further run, with no atom moved and the spins started along c. All the others leave it out. With Pa to Cm we haven't tested the coupling's effect on the formation energy against measurement, and it can differ much between functionals and between programs.", "The hull is built from a list of measured and predicted phases of these elements, in the same method. Most of those were relaxed by a learned potential and then loosely by DFT, which in a few left the potential's cell as it was.", "In our tests the cohesive energies of Th to Cm missed by up to 1 eV per atom.", "The states at the Fermi level are averaged over about 0.1 eV.", "A label such as Ba1 counts that element's sites, in the structure's order.", "Our list of phases has no other structure of this formula, so none was compared.", "Few compounds of Pa have been made, so a missing competing phase is likelier than usual.", "r²SCAN leaves the 4f electron of trivalent Ce at the Fermi level, which can make an insulator a metal. A partly filled 4f shell has several states in r²SCAN, and a calculation can end in one that is up to 0.1 eV per atom above the lowest.", "Protactinium has no stable isotope, so this crystal is radioactive.", "DFT can miss strong correlation in the 5f bands of protactinium, so the real states at the Fermi level may be quite different.", "r²SCAN+rVV10 can give a metal moments that are too large, or that the real one lacks, and can choose the wrong order.", "The moment on Ce is the spin alone, without the orbital moment, which opposes the spin and is usually larger."], "caution": "Some of these results are doubtful; see the notes after them.", "structure": {"cell": {"a": 7.363, "b": 4.26, "c": 7.687, "beta": 108.6}, "sites": [["Ba", "1a", 0, 0, 0], ["Ba", "1e", 0.5, 0.5, 0], ["Ce", "1f", 0, 0.5, 0.5], ["Pa", "1g", 0.5, 0, 0.5], ["P", "2m", 0.252, 0, 0.706], ["P", "2n", 0.2789, 0.5, 0.2978]], "relaxed_in": "r²SCAN+rVV10", "before_relaxation": {"source": "a calculated one from the Alexandria database", "space_group": "P2/m", "cell": {"a": 7.371, "b": 4.256, "c": 7.684, "beta": 108.64}, "sites": [["Ba", "1a", 0, 0, 0], ["Ba", "1e", 0.5, 0.5, 0], ["Ce", "1f", 0, 0.5, 0.5], ["Pa", "1g", 0.5, 0, 0.5], ["P", "2m", 0.2463, 0, 0.7017], ["P", "2n", 0.2776, 0.5, 0.3011]]}}, "values": {"formation_energy_eV_per_atom": -1.46, "energy_above_hull_meV_per_atom": 1, "cohesive_energy_eV_per_atom": 5.19, "band_gap_eV": 0.0, "states_at_fermi_level_per_eV_per_atom": 0.5, "unenhanced_sommerfeld_coefficient_mJ_per_K2_per_mol_of_atoms": 1.17, "density_g_per_cm3": 5.59, "volume_Å3_per_atom": 28.56, "magnetic_order": "ferromagnetic", "kind_of_order_is_decided_in_this_method": false, "net_moment_μB_per_formula_unit": 0.86, "formation_energy_with_spin_orbit_eV_per_atom": -1.469, "band_gap_with_spin_orbit_eV": 0.0, "dimensions_of_bonding": 3, "is_polar": false, "nearest_neighbours_Å": {"Pa–P": 2.77, "Ce–P": 2.93, "Ba–P": 3.2}, "neighbours": {"Ba1": "6 P (4 at 3.32 and 2 at 3.35 Å) [BaP₆ octahedron, angles 80 to 100°]", "Ba2": "6 P (2 at 3.20 and 4 at 3.22 Å) [BaP₆ octahedron, angles 79 to 101°]", "Ce": "6 P (4 at 2.93 and 2 at 2.94 Å) [CeP₆ octahedron, angles 82 to 98°]", "Pa": "6 P (2 at 2.77 and 4 at 2.83 Å) [PaP₆ octahedron, angles 82 to 98°]", "P1": "1 Pa at 2.77 Å, 2 Ce at 2.93 Å and 3 Ba (2 at 3.22 and 1 at 3.35 Å)", "P2": "2 Pa at 2.83 Å, 1 Ce at 2.94 Å and 3 Ba (1 at 3.20 and 2 at 3.32 Å)"}, "lowest_mixture_of_other_formulas": [{"formula": "Ba2PaP3", "space_group": "C2/m", "share_of_atoms": 0.75, "formation_energy_eV_per_atom": -1.369, "structure_is_from": "Alexandria"}, {"formula": "CeP", "space_group": "Fm-3m", "share_of_atoms": 0.25, "formation_energy_eV_per_atom": -1.735, "structure_is_from": "the Materials Project"}], "energy_above_that_mixture_meV_per_atom": 1}, "notes_on_the_results": {"notes": ["Through its 6 P, Ba1 shares edges with 6 Ba, 4 Ce and 2 Pa, and corners with 6 Pa. Through its 6 P, Ba2 shares edges with 6 Ba, 2 Ce and 4 Pa, and corners with 6 Ce. Through its 6 P, Ce shares edges with 6 Ba, 2 Ce and 4 Pa, and corners with 6 Ba. Through its 6 P, Pa shares edges with 6 Ba, 4 Ce and 2 Pa, and corners with 6 Ba.", "The formation energy is relative to bcc Ba, fcc Ce, tetragonal Pa and black P (measured enthalpies usually start from red P or else from white P, which lies higher).", "The magnetic order is undecided, since the lowest states are too close to rank with confidence."]}, "run_times": {"relaxation_and_ground_state": ["The learned potential PET-MAD, first guess at the structure, which DFT may not use (8 atoms): 14 s on 4 vCPUs (Intel Xeon).", "r²SCAN+rVV10 single point, 2 runs (8 atoms): 7 s (128 k-points, light settings) and 15 s (48 k-points, spin-polarised) on 4 vCPUs.", "r²SCAN+rVV10 single point, 11 runs (spin-polarised): from 7 s (8 atoms, 128 k-points, light settings) to 72 s (16 atoms, 216 k-points) on 16 vCPUs (Intel Xeon), summing to 4.2 min.", "r²SCAN+rVV10 relaxation (8 atoms, 168 k-points, spin-polarised, 5 steps): 26 s on 16 vCPUs (Intel Xeon).", "r²SCAN+rVV10 single point with band energies, 3 runs (8 atoms, 432 k-points, spin-polarised): from 33 s (bands at 20 k-points) to 53 s (bands at 295 k-points) on 16 vCPUs (Intel Xeon), summing to 2.0 min.", "r²SCAN+rVV10 single point with density of states (8 atoms, 80 k-points, 640-point k-mesh for the density of states, spin-polarised): 24 s on 16 vCPUs (Intel Xeon).", "r²SCAN+rVV10+SOC single point with density of states (8 atoms, 80 k-points, 640-point k-mesh for the density of states): 57 s on 16 vCPUs (Intel Xeon).", "Together these used 2.2 vCPU-hours."]}}